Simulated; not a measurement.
{"formula": "FeInF5", "space_group": "Immm", "property": "altermagnetism and spin splitting", "method": {"name": "r²SCAN+U (U = 2.5 eV on Fe)", "program": "dft", "known_error": "Its classing of a given order agreed with a second analysis for all 137 antiferromagnets in our tests, so it is as sure as the calculated order and structure."}, "notes": ["The remaining notes are on the crystal's structure and ground state.", "In our tests on five chlorides and bromides, the gap in r²SCAN with a U was up to 1.5 eV too narrow. We have tested no fluoride, whose gap may be several eV too narrow.", "r²SCAN+U can choose the wrong magnetic order, or give one to a crystal that really has none."], "values": {"is_altermagnet": false, "largest_spin_moment_within_a_sphere_μB": 3.37}, "structure": {"cell": {"a": 4.01, "b": 6.6, "c": 7.988}, "sites": [["Fe", "2a", 0, 0, 0], ["In", "2c", 0.5, 0.5, 0], ["F", "2d", 0.5, 0, 0.5], ["F", "4h", 0, 0.3127, 0.5], ["F", "4i", 0, 0, 0.2383]], "relaxed_in": "r²SCAN+U (U = 2.5 eV on Fe)", "starting_structure": "a calculated one from the Alexandria database"}, "ground_state": {"method": "r²SCAN+U", "program": "dft", "energy_above_hull_meV_per_atom": 88, "magnetic_order": "antiferromagnetic"}, "notes_on_the_results": {"notes": ["In the calculated order, spins are opposed in all of the Fe–Fe pairs at 4.01 Å and in half at 5.56 Å. The real crystal's pattern can be another.", "It isn't an altermagnet, since a translation takes one spin's atoms to the other's, which makes the two spins' bands the same at every k-point. None of the orders that were searched is one."]}}